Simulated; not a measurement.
{"material": "amorphous SiO₂/largely crystalline HfO₂ with an oxide layer of 75% Sr and 25% Nd", "family": "dipole layers between amorphous silica and largely crystalline hafnia", "design": {"dopant": "Nd", "codopant": "Sr", "share": 75}, "added_cations_1e14_per_cm2": {"Nd": 1.81, "Sr": 5.44}, "method": "Learned potentials made this structure. NEP89 quenched the two films, and PET-MAD relaxed them, and then, with every mass set to 25 u, melted the middle of the stack at 5000 K, held it at 3200 K for 4.5 ps, cooled it to 1400 K in 9 ps and then to 100 K, and relaxed it. r²SCAN in our DFT code at 500 eV (PAW, Γ point, dipole correction) then relaxed it for up to 12 steps, towards 0.12 eV/Å. Atoms tagged 0 stayed where the potentials put them, and those tagged 2 moved as one body. The undoped stacks' and crystalline oxides' values were calculated beforehand in our DFT code, with the same PAW files. A threshold shift is the vacuum step of a blank, which is the same stack with a layer of HfO₂, less this stack's. The learned potential is poor for open 4f shells, so it melted La in place of Nd, and only the DFT relaxation tells the two apart. There Nd is trivalent, with its 4f electrons held in the core, so their levels are left out of the gap.", "check_against_measurements": "This method missed its check: for six elements, differences between mean shifts were 0.32 V off, where 0.25 was allowed and predicting no change gives 0.44. That supports a large change's direction, and not its size. The other quantities are unchecked. No measured shift was compared for Nd. Measured with Sr alone, in other stacks: the most negative of five caps of unknown dose (Kirsch et al., Applied Physics Letters, 2008), whose shifts were 0.25 to 0.6 V in size (Sivasubramani et al., VLSI Symposium 2007).", "limits": "There is no silicon channel, gate metal or fixed charge, and the layer was put at the interface by hand. The potentials have no explicit long-range electrostatics. PET-MAD's energies favour large dipoles more than r²SCAN's do, so it probably exaggerates differences between layers. The slab's free faces can set its gap. The melt's height is fixed by an assumed volume for each oxide, which the added thickness mostly repeats.", "note": "This is one small glass. Its step scatters from glass to glass by 0.6 to 1.2 V, depending on the layer, so only the mean of many is a prediction. A state's shares are as our DFT code divides it among the atoms, and another division would give other shares.", "caution": "Some of these results are doubtful; see the notes after them.", "zero_of_the_shifts": "The blank only adds HfO₂ to HfO₂, which should shift nothing, yet its vacuum step lies 0.26 ± 0.05 V from that of the stack with no layer, for an unknown cause. So the zero of these shifts is unsure by about that much, and those from the blank were mostly more negative than the measured ones.", "threshold_shift_of_all_cells_V": {"mean": -0.955, "standard_error": 0.083, "cells": 128, "mean_from_the_stack_with_no_layer": -0.69}, "r2SCAN": {"vacuum_step_hafnia_less_silica_eV": 0.605, "slab_gap_eV": 3.323, "highest_filled_state_shares": {"O": 0.96, "Si": 0.0, "Hf": 0.04, "Sr": 0.0, "Nd": 0.0}, "lowest_empty_state_shares": {"O": 0.67, "Si": 0.28, "Hf": 0.0, "Sr": 0.04, "Nd": 0.0}, "threshold_shift_V": -2.608, "largest_force_left_eV_per_angstrom": 0.064, "dopants": {"Nd": {"effective_coordination_number": 5.68, "oxygen_bond_angstrom": 2.408, "share_of_its_oxygens_on_Si": 0.58, "share_of_its_oxygens_on_Hf": 0.42}, "Sr": {"effective_coordination_number": 5.15, "oxygen_bond_angstrom": 2.562, "share_of_its_oxygens_on_Si": 0.57, "share_of_its_oxygens_on_Hf": 0.53}}, "Si_O_Si_bridges": 41, "oxygens_on_one_Si": 14, "O_O_bonds": 0}, "structure_from_the_learned_potentials": {"cell_angstrom": [10.5, 10.5, 30.0], "elements": "O O Si O Si Si Si O O O O Si O O O O O O O Si O Si O Si O Si Si O O Si O Si O O O O O Si O O Si O Si Si O O Si O O O O Si Si O O O Si O Si O O O O O O O O Si O Si Si O Hf O O Hf O Hf O O Hf O Hf O O O O O Hf Hf O O Hf O O O O Hf O O Hf O O O O O O O Hf Hf O O O O Hf O Hf O Hf Hf O O Hf Hf Hf O O Hf O O Hf O Hf O O O O Hf O Hf O O O O O Sr O Sr O O O Sr O O O Sr O Nd Sr Sr Nd", "tags": "01110001101101101001010101101101101111000100010111111011000110001001110122111111122221211221121121211211112212212122222112221121222221112211212111111111111111111", "positions_angstrom": [[1.367, 3.552, 9.281], [0.268, 4.633, 11.289], [6.869, 4.93, 9.841], [5.602, 2.27, 12.74], [2.68, 0.043, 7.486], [1.785, 3.06, 7.785], [7.221, 2.867, 6.17], [3.733, 8.569, 10.987], [9.274, 9.823, 11.164], [1.906, 1.447, 7.718], [6.885, 9.454, 11.959], [2.595, 8.015, 12.066], [5.672, 4.278, 8.873], [1.02, 8.822, 14.868], [6.294, 5.846, 11.034], [3.459, 10.0, 8.832], [1.92, 2.546, 14.441], [0.466, 3.497, 6.86], [2.461, 7.602, 8.812], [10.285, 9.768, 14.396], [6.526, 1.433, 5.769], [2.612, 8.405, 15.088], [8.234, 2.994, 7.522], [7.762, 10.106, 10.76], [9.153, 5.465, 6.792], [6.209, 5.931, 12.699], [8.364, 2.453, 11.141], [6.089, 9.77, 7.003], [7.442, 1.182, 10.737], [7.421, 8.763, 13.433], [8.081, 5.749, 9.111], [10.496, 8.792, 11.037], [9.85, 2.312, 10.54], [5.876, 3.805, 6.383], [9.102, 8.89, 13.596], [8.084, 6.868, 16.997], [6.947, 4.619, 13.388], [0.701, 3.19, 10.735], [10.291, 7.312, 8.105], [7.688, 7.738, 7.58], [4.943, 3.433, 7.694], [9.019, 8.912, 18.505], [8.811, 6.591, 7.913], [9.366, 3.856, 6.64], [3.839, 0.305, 6.338], [2.09, 6.548, 11.569], [5.399, 0.698, 6.735], [1.646, 2.33, 11.761], [4.734, 5.995, 13.182], [7.176, 7.171, 13.218], [3.088, 8.001, 13.566], [0.53, 6.087, 11.947], [6.849, 3.002, 13.427], [5.242, 8.067, 8.793], [7.582, 3.688, 10.54], [0.457, 5.987, 13.513], [3.756, 8.474, 9.364], [8.5, 3.417, 5.25], [6.584, 8.789, 8.17], [3.146, 0.624, 13.081], [10.088, 7.222, 11.182], [1.533, 9.385, 7.19], [3.312, 3.668, 7.483], [7.314, 9.8, 9.219], [6.573, 9.43, 14.609], [0.505, 9.265, 9.582], [5.182, 1.82, 7.925], [8.252, 7.456, 18.465], [8.333, 2.53, 12.763], [1.79, 1.484, 13.248], [1.046, 8.33, 8.368], [1.288, 9.013, 11.989], [8.371, 9.78, 23.215], [4.873, 0.716, 24.742], [8.149, 1.65, 17.417], [2.593, 6.025, 17.835], [1.51, 9.401, 21.059], [5.303, 5.824, 19.524], [8.084, 1.728, 20.409], [4.922, 7.301, 20.833], [10.429, 2.019, 20.757], [10.119, 5.648, 22.934], [1.367, 4.529, 23.219], [3.121, 0.392, 22.931], [3.12, 5.639, 22.924], [9.034, 6.896, 19.792], [10.121, 0.397, 22.923], [2.808, 3.692, 18.408], [0.154, 3.941, 17.558], [6.621, 7.115, 24.316], [1.369, 0.714, 24.744], [0.756, 2.185, 16.924], [2.754, 2.763, 16.562], [1.367, 3.156, 24.694], [1.861, 1.858, 20.452], [6.96, 2.447, 14.936], [4.866, 3.158, 24.697], [10.174, 5.32, 20.435], [3.119, 3.114, 22.737], [3.766, 1.147, 16.98], [6.583, 3.063, 20.577], [8.368, 5.968, 24.75], [2.818, 8.01, 18.794], [1.302, 4.315, 21.175], [0.859, 6.989, 20.833], [4.982, 4.472, 21.127], [10.12, 8.371, 22.737], [6.62, 8.369, 22.733], [6.326, 8.81, 20.602], [10.121, 7.118, 24.322], [4.87, 5.966, 24.739], [3.199, 5.676, 19.848], [10.121, 3.121, 22.736], [6.685, 7.411, 19.04], [3.121, 7.113, 24.312], [3.12, 8.365, 22.728], [10.122, 1.864, 24.317], [6.622, 0.396, 22.926], [6.621, 1.862, 24.321], [3.143, 3.475, 20.424], [8.406, 4.496, 21.174], [8.372, 0.714, 24.743], [1.37, 9.779, 23.215], [3.121, 1.862, 24.322], [10.16, 8.735, 20.481], [6.428, 10.005, 18.918], [8.37, 8.41, 24.689], [2.792, 7.611, 20.73], [4.87, 8.407, 24.686], [8.372, 3.156, 24.691], [4.87, 4.525, 23.218], [6.621, 5.644, 22.927], [8.371, 4.531, 23.221], [9.22, 4.275, 16.307], [4.794, 2.205, 20.128], [8.298, 9.399, 21.099], [1.373, 8.408, 24.688], [4.872, 9.779, 23.215], [4.775, 9.83, 21.14], [8.235, 0.4, 18.852], [1.372, 5.967, 24.745], [10.062, 3.432, 19.429], [6.615, 3.117, 22.74], [1.679, 4.732, 16.386], [0.583, 5.726, 18.512], [4.591, 0.876, 11.215], [3.744, 9.366, 15.641], [10.096, 6.588, 15.594], [0.395, 0.577, 13.545], [10.159, 0.286, 19.791], [9.543, 10.278, 15.689], [6.575, 4.255, 16.592], [6.579, 4.325, 19.027], [2.472, 7.079, 16.001], [4.676, 6.005, 17.603], [2.859, 5.039, 14.152], [4.316, 3.445, 15.551], [9.298, 1.977, 15.432], [5.666, 8.235, 16.708], [3.446, 0.265, 19.288], [4.885, 0.932, 14.957]]}, "structure_after_r2SCAN": {"cell_angstrom": [10.5, 10.5, 30.0], "elements": "O O Si O Si Si Si O O O O Si O O O O O O O Si O Si O Si O Si Si O O Si O Si O O O O O Si O O Si O Si Si O O Si O O O O Si Si O O O Si O Si O O O O O O O O Si O Si Si O Hf O O Hf O Hf O O Hf O Hf O O O O O Hf Hf O O Hf O O O O Hf O O Hf O O O O O O O Hf Hf O O O O Hf O Hf O Hf Hf O O Hf Hf Hf O O Hf O O Hf O Hf O O O O Hf O Hf O O O O O Sr O Sr O O O Sr O O O Sr O Nd Sr Sr Nd", "tags": "01110001101101101001010101101101101111000100010111111011000110001001110122111111122221211221121121211211112212212122222112221121222221112211212111111111111111111", "positions_angstrom": [[1.367, 3.552, 9.281], [0.172, 4.863, 11.145], [6.812, 5.024, 9.846], [5.444, 2.448, 12.747], [2.68, 0.043, 7.486], [1.785, 3.06, 7.785], [7.221, 2.867, 6.17], [3.693, 8.615, 10.99], [9.247, 9.997, 11.129], [1.906, 1.447, 7.718], [6.778, 9.644, 11.896], [2.531, 8.161, 12.102], [5.672, 4.278, 8.873], [0.802, 9.229, 14.751], [6.222, 6.054, 10.934], [3.459, 10.0, 8.832], [1.624, 2.917, 14.484], [0.466, 3.497, 6.86], [2.461, 7.602, 8.812], [10.042, 10.176, 14.363], [6.526, 1.433, 5.769], [2.388, 8.872, 15.059], [8.234, 2.994, 7.522], [7.726, 10.24, 10.726], [9.153, 5.465, 6.792], [6.055, 6.174, 12.601], [8.273, 2.582, 11.19], [6.089, 9.77, 7.003], [7.404, 1.314, 10.678], [7.212, 9.015, 13.423], [8.081, 5.749, 9.111], [10.453, 8.944, 11.051], [9.759, 2.496, 10.583], [5.876, 3.805, 6.383], [8.879, 9.203, 13.624], [7.832, 7.432, 16.991], [6.752, 4.84, 13.275], [0.615, 3.378, 10.725], [10.291, 7.312, 8.105], [7.688, 7.738, 7.58], [4.943, 3.433, 7.694], [8.659, 9.543, 18.48], [8.811, 6.591, 7.913], [9.366, 3.856, 6.64], [3.839, 0.305, 6.338], [1.961, 6.701, 11.685], [5.399, 0.698, 6.735], [1.542, 2.616, 11.809], [4.546, 6.282, 12.972], [7.006, 7.406, 13.192], [2.981, 8.307, 13.614], [0.381, 6.239, 11.971], [6.67, 3.226, 13.413], [5.242, 8.067, 8.793], [7.475, 3.826, 10.641], [0.224, 6.088, 13.523], [3.756, 8.474, 9.364], [8.5, 3.417, 5.25], [6.584, 8.789, 8.17], [2.96, 0.982, 13.238], [9.971, 7.409, 11.239], [1.533, 9.385, 7.19], [3.312, 3.668, 7.483], [7.314, 9.8, 9.219], [6.291, 9.725, 14.507], [0.505, 9.265, 9.582], [5.182, 1.82, 7.925], [7.933, 8.07, 18.446], [8.167, 2.675, 12.816], [1.588, 1.836, 13.303], [1.046, 8.33, 8.368], [1.262, 9.205, 11.96], [7.991, 10.46, 23.199], [4.493, 1.396, 24.726], [7.862, 2.207, 17.39], [2.245, 6.616, 17.846], [1.166, 10.03, 21.019], [4.959, 6.419, 19.499], [7.694, 2.362, 20.398], [4.553, 7.923, 20.782], [10.0, 2.639, 20.792], [9.738, 6.328, 22.918], [0.986, 5.209, 23.203], [2.741, 1.072, 22.915], [2.739, 6.32, 22.908], [8.704, 7.545, 19.786], [9.741, 1.077, 22.907], [2.402, 4.188, 18.432], [-0.14, 4.47, 17.57], [6.241, 7.796, 24.3], [0.989, 1.394, 24.728], [0.432, 2.69, 16.942], [2.427, 3.24, 16.604], [0.986, 3.836, 24.677], [1.437, 2.504, 20.532], [6.739, 2.779, 14.956], [4.486, 3.838, 24.681], [9.806, 5.938, 20.404], [2.738, 3.794, 22.721], [3.425, 1.638, 17.042], [6.17, 3.662, 20.604], [7.988, 6.648, 24.734], [2.434, 8.577, 18.779], [0.938, 4.998, 21.167], [0.494, 7.618, 20.812], [4.618, 5.12, 21.12], [9.739, 9.051, 22.72], [6.24, 9.049, 22.717], [5.945, 9.427, 20.582], [9.74, 7.798, 24.306], [4.49, 6.646, 24.722], [2.848, 6.258, 19.825], [9.741, 3.801, 22.72], [6.36, 7.993, 19.007], [2.741, 7.793, 24.296], [2.74, 9.045, 22.712], [9.741, 2.544, 24.301], [6.242, 1.077, 22.91], [6.241, 2.542, 24.305], [2.752, 4.098, 20.461], [8.042, 5.154, 21.157], [7.991, 1.394, 24.727], [0.99, 10.459, 23.199], [2.74, 2.543, 24.305], [9.798, 9.365, 20.488], [6.073, 10.598, 18.887], [7.989, 9.09, 24.673], [2.423, 8.218, 20.733], [4.489, 9.088, 24.67], [7.992, 3.836, 24.675], [4.489, 5.205, 23.202], [6.241, 6.324, 22.911], [7.99, 5.211, 23.205], [8.943, 4.733, 16.272], [4.39, 2.821, 20.177], [7.914, 10.054, 21.067], [0.992, 9.088, 24.672], [4.491, 10.459, 23.199], [4.409, 10.462, 21.118], [7.87, 0.996, 18.879], [0.992, 6.647, 24.729], [9.703, 4.044, 19.425], [6.235, 3.798, 22.724], [1.405, 5.226, 16.376], [0.225, 6.308, 18.447], [4.52, 0.786, 11.461], [3.483, 9.874, 15.606], [9.82, 7.01, 15.528], [0.174, 0.937, 13.465], [9.789, 0.915, 19.801], [9.326, 10.725, 15.646], [6.386, 4.576, 16.674], [6.217, 4.897, 19.036], [2.209, 7.58, 15.997], [4.328, 6.544, 17.584], [2.702, 5.46, 14.207], [4.041, 3.793, 15.521], [9.09, 2.423, 15.462], [5.372, 8.726, 16.704], [2.963, 0.865, 19.374], [4.568, 1.454, 15.044]]}, "notes_on_the_results": {"known_limit": "Where our DFT code holds a lanthanide's 4f shell in the core, it uses pslibrary's PAW files with an added f projector. That projector was set by agreement with VASP, so a repeat in VASP isn't wholly independent. "}, "run_times": ["melt and quench of 2 cells with the learned potential PET-MAD, 64 runs (161 atoms): 1,930 to 5,712 s each on 4 vCPUs (AMD EPYC, Intel Xeon).", "r²SCAN relaxation in our DFT code, 128 runs (161 atoms): 146 to 1,354 s each on 16 vCPUs (AMD EPYC, Intel Xeon).", "HSE06 single point in our DFT code, 4 runs (161 atoms): 535 to 1,103 s each on 16 vCPUs (AMD EPYC, Intel Xeon)."]}